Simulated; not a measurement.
{"material": "amorphous As₂₄Se₆₈Te₈", "family": "selector and phase-change alloys", "design": {"base": "Se", "second": "As", "second_percent": 24, "third": "Te", "third_percent": 8, "fourth": null, "fourth_percent": 0}, "nominal_atomic_percent": {"As": 24.0, "Se": 68.0, "Te": 8.0}, "method": "One cell of this glass, which learned potentials quenched from the melt and DFT then relaxed. One cell's values scatter about the glass's. The melts were cooled under a load, which was chosen to bring six trial glasses near their measured densities. So fast a quench leaves more disorder than a real glass has, and the composition may really crystallise or unmix. VASP then calculated the cells in r²SCAN+rVV10 at one k-point, without spin. A learned potential proposes how the ions follow a strain or a field, and directions in which it slides are pinned. That can leave one cell's modulus a fifth too high. The moduli are Voigt's averages, an upper bound. Neighbours are counted within 0.4 Å of the sum of their covalent radii but not across four-membered rings, and their means are over the atoms. The mean bond length averages each kind of bond's median. The formation energy is from the elements' crystals and molecules, with no correction. The electrons' responses are plain r²SCAN's. The spectrum is of independent electrons on a finer mesh, with the empty bands raised by HSE06's shift. Tauc's line is fitted where α is 100,000 to 400,000 per cm. The index is at 1550 nm, from that spectrum alone. The index leaves out the defects' absorption, below the Tauc gap or under 0.25 eV in r²SCAN. A nearly gapless cell's index can be a fifth from the others'.", "check_against_measurements": {"summary": "Against measurements on chalcogenide films and glasses, this method's mean error, and its root-mean-square error in a change, were: density 3% low and 4% (32 cases, and 1 with no value); Young's modulus 14% low and 20% (32 cases); index 7% high and 11% (18 cases); dielectric constant κ 4% high and 24% (8 cases, and 2 with no value); Tauc gap 22% low and 29% (27 cases). Over amorphous materials of all sorts, they were 1% high and 2% for 50 bond lengths, and 1% high and 13% for 53 coordination numbers. Between like materials the Tauc gap did no better than predicting no change. There were too few cases to judge dielectric constant κ. No formation energy or thermal conductivity was compared.", "properties": {"density": {"bar": "met", "least_change_taken_as_resolved": "10%"}, "Young's modulus": {"bar": "missed, with an error in a change of 20%, against a bar of 13% and 44% for predicting no change", "least_change_taken_as_resolved": "22%"}, "refractive index": {"bar": "missed, with an error in a change of 11%, against a bar of 3.5% and 22% for predicting no change", "least_change_taken_as_resolved": "13%"}, "mean bond length": {"bar": "missed, with an error in a change of 2.7% among films, against a bar of 2% and 22% for predicting no change", "least_change_taken_as_resolved": "4%"}, "mean coordination number": {"bar": "missed, with an error in a change of 13% (15% among films), against a bar of 10% and 69% for predicting no change", "least_change_taken_as_resolved": "17%"}}, "failed": {"Tauc gap, between like materials": "an error in a change of 29%, against a bar of 9% and 24% for predicting no change"}}, "atoms_in_the_cell": {"As": 24, "Se": 68, "Te": 8}, "density_g_per_cm3": 4.615, "youngs_modulus_gpa": 18.08, "mean_coordination": 2.26, "mean_bond_length_angstrom": 2.437, "formation_energy_ev_per_atom": 0.013, "bulk_modulus_gpa": 14.245, "shear_modulus_gpa": 7.016, "failures": [], "structure_from_the_learned_potential": {"cubic_cell_side_angstrom": 14.371, "positions_angstrom": {"As": [[11.877, 2.071, 3.561], [11.48, 5.835, 4.761], [5.663, 0.505, 5.763], [9.246, 12.951, 5.985], [8.673, 3.512, 10.19], [3.72, 4.165, 5.449], [6.823, 9.629, 8.567], [1.914, 8.863, 14.085], [6.361, 4.8, 7.86], [13.984, 11.246, 0.557], [2.097, 7.303, 8.643], [3.066, 3.609, 8.68], [10.245, 5.63, 12.719], [4.95, 10.501, 11.69], [7.188, 13.365, 11.913], [0.418, 10.503, 11.229], [6.748, 8.106, 5.151], [1.248, 0.95, 9.468], [5.243, 11.327, 5.027], [5.847, 4.431, 12.315], [10.012, 9.037, 3.232], [13.641, 4.341, 12.159], [3.261, 4.776, 1.749], [12.719, 14.246, 5.9]], "Se": [[0.966, 9.644, 4.242], [13.819, 5.233, 4.42], [0.143, 14.327, 2.55], [9.337, 14.181, 3.828], [0.962, 5.835, 7.141], [14.156, 8.859, 0.882], [8.574, 3.923, 7.761], [3.711, 5.745, 9.608], [2.317, 11.059, 2.973], [10.897, 4.344, 10.387], [4.723, 6.425, 13.153], [7.298, 13.609, 7.216], [2.385, 13.624, 10.795], [12.054, 7.803, 3.471], [4.985, 6.393, 1.092], [1.758, 11.302, 13.759], [12.497, 0.494, 1.52], [10.546, 14.335, 12.085], [9.234, 3.023, 13.231], [9.348, 11.957, 0.394], [5.914, 1.052, 12.026], [13.028, 12.772, 11.74], [8.798, 10.014, 9.914], [12.372, 10.986, 13.117], [8.875, 14.086, 10.373], [10.351, 3.5, 2.361], [6.743, 9.723, 13.133], [8.579, 3.547, 3.881], [7.468, 10.414, 4.704], [3.482, 8.313, 6.92], [3.777, 2.186, 4.157], [11.301, 3.047, 5.965], [13.493, 1.935, 12.562], [1.384, 8.297, 11.795], [1.262, 5.791, 0.819], [10.828, 10.35, 7.069], [0.217, 13.245, 7.048], [5.494, 0.868, 14.317], [10.132, 9.0, 0.828], [2.39, 2.606, 10.797], [11.094, 7.809, 11.841], [5.889, 12.22, 10.229], [9.96, 7.923, 9.821], [4.431, 10.08, 3.096], [11.8, 6.981, 6.911], [12.359, 10.923, 5.347], [13.687, 3.533, 2.816], [13.334, 2.106, 6.632], [10.82, 14.14, 7.439], [5.463, 13.394, 3.828], [11.187, 11.446, 3.418], [2.146, 11.533, 9.76], [13.355, 1.35, 10.296], [8.301, 6.954, 3.786], [12.335, 5.259, 13.938], [6.06, 4.736, 5.429], [7.629, 1.391, 3.544], [5.355, 8.609, 10.263], [3.829, 13.908, 7.099], [2.994, 5.878, 3.834], [7.483, 5.552, 10.963], [1.506, 4.832, 13.044], [1.999, 0.295, 13.826], [5.311, 2.69, 8.544], [3.979, 13.445, 14.356], [13.371, 9.443, 9.585], [1.659, 1.409, 1.469], [7.688, 7.703, 7.412]], "Te": [[8.809, 6.725, 0.524], [13.089, 5.413, 8.399], [7.313, 3.972, 0.139], [1.961, 0.519, 5.644], [1.807, 10.24, 6.586], [12.023, 11.583, 9.045], [9.308, 0.231, 14.302], [6.933, 11.295, 0.765]]}}, "structure_relaxed_by_dft": {"cubic_cell_side_angstrom": 14.336, "positions_angstrom": {"As": [[11.634, 2.399, 3.211], [11.472, 5.408, 5.039], [5.711, 0.821, 5.752], [9.256, 13.356, 5.918], [8.611, 3.331, 9.868], [3.65, 4.456, 5.328], [6.996, 9.657, 8.652], [1.779, 8.699, 14.052], [6.324, 5.046, 7.842], [13.919, 10.999, 0.929], [2.222, 7.402, 8.67], [3.028, 3.592, 8.57], [10.35, 5.191, 12.336], [5.199, 10.039, 11.833], [7.138, 13.062, 12.257], [0.247, 10.482, 11.132], [6.548, 8.482, 5.259], [1.309, 0.661, 9.374], [4.997, 11.663, 4.921], [5.771, 4.163, 12.021], [9.481, 9.281, 3.029], [13.74, 3.972, 12.01], [3.211, 4.79, 1.647], [12.85, 0.201, 5.574]], "Se": [[1.009, 9.474, 4.368], [13.734, 5.401, 4.21], [0.221, 0.056, 2.676], [9.412, 0.344, 3.788], [1.049, 6.024, 7.122], [14.164, 8.593, 1.158], [8.517, 4.101, 7.538], [3.612, 5.647, 9.691], [2.095, 11.166, 3.174], [10.943, 3.902, 10.254], [4.617, 6.151, 12.881], [7.45, 14.186, 7.292], [2.528, 13.399, 10.73], [11.627, 8.607, 3.951], [4.941, 6.322, 0.858], [1.558, 11.125, 13.874], [12.378, 0.458, 1.86], [10.532, 14.212, 12.286], [9.098, 2.595, 13.037], [9.327, 11.889, 0.903], [5.843, 0.739, 12.059], [12.463, 12.515, 12.268], [9.061, 9.822, 9.958], [12.192, 10.613, 13.543], [8.963, 13.359, 10.703], [10.09, 4.471, 1.885], [7.133, 9.392, 13.145], [8.645, 4.059, 3.738], [7.261, 10.784, 5.009], [3.69, 8.325, 6.962], [3.826, 2.514, 3.995], [11.462, 3.16, 6.09], [13.568, 1.581, 12.511], [0.956, 8.265, 11.805], [1.18, 5.69, 0.64], [10.364, 10.474, 7.417], [0.289, 13.248, 6.474], [5.337, 0.706, 0.02], [10.208, 8.332, 0.912], [2.393, 2.413, 10.624], [11.271, 7.38, 11.662], [5.938, 11.918, 10.456], [9.996, 7.632, 9.716], [4.288, 10.356, 2.984], [11.777, 6.819, 6.987], [12.037, 10.49, 5.436], [13.738, 3.45, 2.894], [13.676, 2.457, 6.431], [11.031, 0.041, 7.272], [5.646, 13.67, 3.787], [11.717, 12.281, 3.987], [2.151, 11.305, 9.746], [13.379, 0.898, 10.281], [8.023, 7.452, 3.651], [12.379, 4.93, 13.722], [5.967, 5.17, 5.409], [7.712, 1.938, 3.352], [5.692, 8.321, 10.209], [3.884, 14.161, 7.026], [3.012, 6.115, 3.625], [7.553, 5.323, 10.852], [1.576, 4.662, 12.871], [1.888, 0.109, 13.747], [5.338, 2.861, 8.368], [3.821, 13.231, 0.117], [13.193, 9.464, 9.474], [1.53, 1.447, 1.283], [7.81, 7.84, 7.26]], "Te": [[8.716, 6.28, 0.509], [13.294, 5.512, 8.517], [7.125, 3.578, 14.243], [2.077, 0.773, 5.405], [1.902, 10.13, 6.675], [12.191, 11.739, 8.565], [9.06, 0.048, 0.19], [6.988, 10.923, 0.866]]}}, "run_times": ["melt and quench on a learned NEP in LAMMPS, and an anneal on PET-MAD-S 1.6, 6 runs (100 atoms): 1,035 to 1,100 s each on 4 vCPUs (AMD EPYC).", "r²SCAN+rVV10 relaxation in VASP, 6 runs (100 atoms): 497 to 1,944 s each on 16 vCPUs (AMD EPYC).", "r²SCAN response to a field in VASP, 2 runs (100 atoms): 1,386 to 1,712 s each on 16 vCPUs (AMD EPYC).", "r²SCAN+rVV10 force constants in VASP, 2 runs (100 atoms): 556 to 780 s each on 16 vCPUs (AMD EPYC).", "r²SCAN+rVV10 elastic constants in VASP, 6 runs (100 atoms): 707 to 1,522 s each on 16 vCPUs (AMD EPYC, Intel Xeon).", "HSE06 levels in VASP, 4 runs (100 atoms): 188 to 476 s each on 16 vCPUs (AMD EPYC, Intel Xeon).", "r²SCAN optical spectrum in VASP, 4 runs (100 atoms): 410 to 872 s each on 16 vCPUs (AMD EPYC).", "r²SCAN response to a field in VASP, with no result, 2 runs: 66 to 108 s each on 16 vCPUs (AMD EPYC)."]}